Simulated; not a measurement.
{"series": "on bare Co(0001): first a precursor of Mo dissociates at its bond to Cl; and in this step the fragment gives Cl to the face", "what_changes": "the rest of the precursor", "about": "These values are gathered from the members' own records, and the series may have further members that aren't given here. A pair of members is compared in the methods that have both. The methods disagree on it if two put it in opposite orders, each by more than any stated margin, and it's otherwise too close to tell if one is within that margin. Signs are counted likewise. A percentage is null where the mean size is within the margin. Agreement between methods doesn't show that they're right.", "quantities": [{"quantity": "the barrier from the lowest earlier minimum on the surface to the saddle, in eV", "methods_and_checks": ["Plane-wave PAW DFT on slabs in the DFT code, with no zero-point terms. A learned potential proposed the structures, r²SCAN+rVV10 converged them, and any other method is a single point on those. This sort of step hasn't been checked against measurements. Where 17 of our saddles' energies from the gas were set against experiments, mostly for small molecules on silicon and metals, r²SCAN+rVV10 was off by 0.38 eV on average (70% of their mean size), and too low in 16. On the same structures the error was 0.30 eV (55%) in rev-vdW-DF2, 0.28 eV (51%) in RPBE. The methods' agreement is therefore also counted without them."], "members": [{"member": "MoCl₅", "r²SCAN+rVV10": 0.26, "rev-vdW-DF2": 0.22, "RPBE": 0.14}, {"member": "MoO₂Cl₂", "r²SCAN+rVV10": 0.56, "rev-vdW-DF2": 0.69, "RPBE": 0.81}], "agreement": {"margin": 0.03, "rev-vdW-DF2 against r²SCAN+rVV10": {"on_each_member's_sign": {"agree": 2, "disagree": 0}, "on_each_pair's_order": {"agree": 1, "disagree": 0}, "mean_difference": 0.045, "mean_absolute_difference_as_percent_of_the_mean_size": 20.7, "mean_absolute_difference_in_changes_between_members_as_percent_of_their_mean_size": 56.7}, "RPBE against r²SCAN+rVV10": {"on_each_member's_sign": {"agree": 2, "disagree": 0}, "on_each_pair's_order": {"agree": 1, "disagree": 0}, "mean_difference": 0.065, "mean_absolute_difference_as_percent_of_the_mean_size": 45.1, "mean_absolute_difference_in_changes_between_members_as_percent_of_their_mean_size": 123.3}}}, {"quantity": "the largest rise on the whole way from the reactants to the products, any desorption included, in eV", "methods_and_checks": ["Plane-wave PAW DFT on slabs in the DFT code, with no zero-point terms. A learned potential proposed the structures, r²SCAN+rVV10 converged them, and any other method is a single point on those. This sort of step hasn't been checked against measurements. Where 17 of our saddles' energies from the gas were set against experiments, mostly for small molecules on silicon and metals, r²SCAN+rVV10 was off by 0.38 eV on average (70% of their mean size), and too low in 16. On the same structures the error was 0.30 eV (55%) in rev-vdW-DF2, 0.28 eV (51%) in RPBE. The methods' agreement is therefore also counted without them."], "members": [{"member": "MoCl₅", "r²SCAN+rVV10": 0.26, "rev-vdW-DF2": 0.25, "RPBE": 0.14}, {"member": "MoO₂Cl₂", "r²SCAN+rVV10": 0.56, "rev-vdW-DF2": 0.69, "RPBE": 0.81}], "agreement": {"margin": 0.03, "rev-vdW-DF2 against r²SCAN+rVV10": {"on_each_member's_sign": {"agree": 2, "disagree": 0}, "on_each_pair's_order": {"agree": 1, "disagree": 0}, "mean_difference": 0.06, "mean_absolute_difference_as_percent_of_the_mean_size": 17.1, "mean_absolute_difference_in_changes_between_members_as_percent_of_their_mean_size": 46.7}, "RPBE against r²SCAN+rVV10": {"on_each_member's_sign": {"agree": 2, "disagree": 0}, "on_each_pair's_order": {"agree": 1, "disagree": 0}, "mean_difference": 0.065, "mean_absolute_difference_as_percent_of_the_mean_size": 45.1, "mean_absolute_difference_in_changes_between_members_as_percent_of_their_mean_size": 123.3}}}, {"quantity": "the reaction energy, in eV", "methods_and_checks": ["Plane-wave PAW DFT on slabs in the DFT code, with no zero-point terms. A learned potential proposed the structures, r²SCAN+rVV10 converged them, and any other method is a single point on those. This sort of step hasn't been checked against measurements. Where 17 of our saddles' energies from the gas were set against experiments, mostly for small molecules on silicon and metals, r²SCAN+rVV10 was off by 0.38 eV on average (70% of their mean size), and too low in 16. On the same structures the error was 0.30 eV (55%) in rev-vdW-DF2, 0.28 eV (51%) in RPBE. The methods' agreement is therefore also counted without them."], "members": [{"member": "MoCl₅", "r²SCAN+rVV10": 0.16, "rev-vdW-DF2": -0.13, "RPBE": -0.28}, {"member": "MoO₂Cl₂", "r²SCAN+rVV10": 0.51, "rev-vdW-DF2": 0.62, "RPBE": 0.76}], "agreement": {"margin": 0.03, "rev-vdW-DF2 against r²SCAN+rVV10": {"on_each_member's_sign": {"agree": 1, "disagree": 1}, "on_each_pair's_order": {"agree": 1, "disagree": 0}, "mean_difference": -0.09, "mean_absolute_difference_as_percent_of_the_mean_size": 59.7, "mean_absolute_difference_in_changes_between_members_as_percent_of_their_mean_size": 114.3}, "RPBE against r²SCAN+rVV10": {"on_each_member's_sign": {"agree": 1, "disagree": 1}, "on_each_pair's_order": {"agree": 1, "disagree": 0}, "mean_difference": -0.095, "mean_absolute_difference_as_percent_of_the_mean_size": 103.0, "mean_absolute_difference_in_changes_between_members_as_percent_of_their_mean_size": 197.1}}}]}